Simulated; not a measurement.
{"formula": "RbNa2NiO2", "space_group": "I4/mmm", "property": "band gap", "method": {"name": "HSE06, without phonons or spin–orbit coupling", "program": "dft", "known_error": "In our tests on 44 magnetic insulators of 3d metals, HSE06 missed the measured gap, mostly an edge of absorption, by 0.7 eV on average, and was usually too wide."}, "notes": ["Whether the gap is direct is judged in the zone of the magnetic cell, which is twice as large as the crystal's primitive cell and folds its bands.", "Excitations within a partly filled d shell can absorb light far below this gap.", "The remaining notes are on the crystal's structure and ground state.", "r²SCAN can choose the wrong magnetic order, or give one to a crystal that really has none."], "caution": "The crystal's structure or ground state is in some doubt; see the notes after the results.", "values": {"band_gap_eV": 3.02, "gap_type": "direct", "least_direct_gap_eV": 3.02, "sizes_of_the_largest_moments_within_atomic_spheres_μB": {"Ni": 0.9}}, "structure": {"cell": {"a": 4.619, "c": 9.465}, "sites": [["Rb", "2a", 0, 0, 0], ["Na", "4d", 0, 0.5, 0.25], ["Ni", "2b", 0, 0, 0.5], ["O", "4e", 0, 0, 0.3139]], "relaxed_in": "r²SCAN", "starting_structure": "a calculated one from the Materials Project"}, "ground_state": {"method": "r²SCAN", "program": "dft", "energy_above_hull_meV_per_atom": 21, "band_gap_eV": 0.81, "magnetic_order": "antiferromagnetic", "kind_of_order_is_decided_in_this_method": false}, "notes_on_the_results": {"notes": ["The remaining notes are on the crystal's structure and ground state.", "The magnetic order is undecided, since the lowest states are too close to rank with confidence.", "The gap depends on the order: in r²SCAN and on the same k-points, another state, with a net moment of 1.0 μB per formula unit, has a gap that is 0.10 eV narrower.", "In its magnetic order, a distortion strains the crystal by up to 0.3% and shifts atoms by up to 0.03 Å, which is averaged out in the structure that is given."]}, "run_times": {"this_property": ["HSE06 single point with band energies, 2 runs (12 atoms, 50 k-points, spin-polarised): 25 s (bands at 1 k-point) and 28 s (bands at 4 k-points) on 16 vCPUs (AMD EPYC)."]}}